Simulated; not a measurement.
{"formula": "NiAu2GaO4", "space_group": "P-3m1", "property": "band gap", "method": {"name": "HSE06, without phonons or spin–orbit coupling", "program": "dft", "known_error": "In our tests HSE06 left no gap in two magnets that are measured to have one of about 1 eV or more."}, "notes": ["The calculation keeps the crystal's symmetry, so it could miss a gap that needs orbitals or charges to order, or atoms to pair.", "The remaining notes are on the crystal's structure and ground state.", "r²SCAN+U can choose the wrong magnetic order, or give one to a crystal that really has none."], "caution": "The crystal's structure or ground state is in some doubt; see the notes after the results.", "values": {"band_gap_eV": 0.0, "sizes_of_the_largest_moments_within_atomic_spheres_μB": {"Ni": 1.45}}, "structure": {"cell": {"a": 2.99, "c": 12.189}, "sites": [["Ni", "1a", 0, 0, 0], ["Au", "2d", "1/3", "2/3", 0.2463], ["Ga", "1b", 0, 0, 0.5], ["O", "2d", "1/3", "2/3", 0.0827], ["O", "2d", "1/3", "2/3", 0.4184]], "relaxed_in": "r²SCAN+U (U = 2.4 eV on Ni)", "starting_structure": "a calculated one from the Open Quantum Materials Database"}, "ground_state": {"method": "r²SCAN+U", "program": "dft", "energy_above_hull_meV_per_atom": 3, "band_gap_eV": 0.0, "band_gap_with_spin_orbit_eV": 0.0, "magnetic_order": "antiferromagnetic"}, "notes_on_the_results": {"notes": ["The remaining notes are on the crystal's structure and ground state.", "In its magnetic order, a distortion strains the crystal by up to 0.7% and shifts atoms by up to 0.03 Å, which is averaged out in the structure that is given.", "The crystal comes out as a metal with its U, which suits insulators: a U favours moments, and an order of charges or orbitals that would open a gap can be missed."]}, "run_times": {"this_property": ["HSE06 single point with band energies, 2 runs (16 atoms, 100 k-points, bands at 9 k-points, spin-polarised): 74 to 88 s each on 16 vCPUs (AMD EPYC).", "PBEsol+U single point, 2 runs (16 atoms, 15 k-points, spin-polarised): 7 to 8 s each on 4 vCPUs (AMD EPYC).", "PBEsol+U search for the lowest filling of the orbitals (16 atoms, 15 k-points, spin-polarised, light settings): 8 s on 4 vCPUs (AMD EPYC).", "Together these used 45 vCPU-minutes."]}}